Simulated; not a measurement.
{"formula": "TiRu4Al3", "space_group": "I4/mmm", "property": "Mössbauer parameters", "of": {"nucleus": "99Ru"}, "method": {"name": "r²SCAN", "program": "dft", "known_error": "In our tests its isomer shifts missed 11 measured ones by 0.06 mm/s on average, of a range of 1.9."}, "notes": ["The parameters are for atoms at rest. Velocities are for the γ ray of 89.4 keV. The coupling is eQVzz, for the excited level's tabulated quadrupole moment Q of +231 mb (Stone, IAEA, INDC(NDS)-0833, 2021).", "The isomer shift is against Ru metal, from the density at the nucleus by a straight line that is fitted to the measured shifts of 11 sites. Four of those are complex ions, which we calculated in salts of our own choice. We haven't compared this nucleus's calculated couplings with measured ones."], "caution": "Some of these results are doubtful; see the notes after them.", "values": {"sites": {"Ru": {"isomer_shift_mm_per_s": -0.31, "quadrupole_coupling_mm_per_s": 0.08, "Vzz_1e21_V_per_m2": 1.0, "asymmetry": 0.32, "Vzz_axis": "along c"}}}, "structure": {"cell": {"a": 4.256, "c": 11.974}, "sites": [["Ti", "2a", 0, 0, 0], ["Ru", "8g", 0, 0.5, 0.1275], ["Al", "2b", 0, 0, 0.5], ["Al", "4e", 0, 0, 0.2505]], "relaxed_in": "r²SCAN", "starting_structure": "a calculated one from the Alexandria database"}, "ground_state": {"method": "r²SCAN", "program": "dft", "energy_above_hull_meV_per_atom": 0, "magnetic_order": "none"}, "notes_on_the_results": {"notes": ["At Ru, a coarser mesh of k-points changes the quadrupole coupling by 0.01 mm/s.", "By Löwdin's projections, Ru's d orbitals hold 7.56 electrons, and dxy + dx²−y² − (dxz + dyz)/2 − dz² is +0.01, with z along the axis of Vzz. These counts move charge from anions to cations, so they compare only between sites with like neighbours, and to about 0.03 electron. A positive imbalance makes Vzz more positive, but uneven p orbitals, which aren't counted, often outweigh it."]}, "run_times": {"this_property": ["r²SCAN single point with electric field gradients (8 atoms, 4,000 k-points): 11 s on 16 vCPUs (AMD EPYC).", "r²SCAN single point with electric field gradients (8 atoms, 1,728 k-points): 15 s on 4 vCPUs (AMD EPYC).", "r²SCAN single point (8 atoms, 864 k-points): 15 s on 4 vCPUs (AMD EPYC).", "Together these used 4.9 vCPU-minutes."]}}